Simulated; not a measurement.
{"formula": "CsIn(HPO4)2", "space_group": "P-1", "property": "electric field gradients and quadrupole couplings", "method": {"name": "r²SCAN", "program": "dft", "known_error": "In our tests on 74 crystals, 83 quadrupole couplings of various elements lay typically 10% from the measured ones, and within 25% four times in five, though small ones can be far off."}, "notes": ["The gradients are for atoms at rest. Vzz is the tensor's principal value of largest size. A coupling is the size of eQVzz/h, for the isotope's tabulated quadrupole moment Q (Stone, IAEA, INDC(NDS)-0833, 2021). A site's number counts its element's sites in the structure's order.", "Spin–orbit coupling is left out, which can move the gradients at and beside In. In our tests it moved some heavy elements' by next to nothing, and Bi's in Bi₂Se₃ by over half.", "Our tests had no ²H. Where water or a CH₃, NH₃ or NH₄ group turns, a measured coupling is an average, and can be far smaller.", "The remaining notes are on the crystal's structure and ground state.", "The gap in r²SCAN is typically 20 to 30% too narrow, by our tests."], "caution": "Some of these results are doubtful; see the notes after them.", "structure": {"cell": {"a": 7.411, "b": 9.13, "c": 9.836, "alpha": 65.46, "beta": 70.35, "gamma": 69.65}, "sites": [["Cs", "1a", 0, 0, 0], ["Cs", "2i", 0.1313, 0.1674, 0.5301], ["In", "1h", 0.5, 0.5, 0.5], ["In", "2i", 0.2982, 0.2834, 0.0501], ["H", "2i", 0.1155, 0.7299, 0.7438], ["H", "2i", 0.2292, 0.5443, 0.2814], ["H", "2i", 0.4339, 0.958, 0.7728], ["P", "2i", 0.0453, 0.4479, 0.7752], ["P", "2i", 0.409, 0.8796, 0.2331], ["P", "2i", 0.4092, 0.6546, 0.7833], ["O", "2i", 0.0559, 0.3772, 0.2144], ["O", "2i", 0.0974, 0.3195, 0.9238], ["O", "2i", 0.1034, 0.6194, 0.2549], ["O", "2i", 0.223, 0.7843, 0.7192], ["O", "2i", 0.2183, 0.4593, 0.6373], ["O", "2i", 0.2453, 0.0418, 0.2113], ["O", "2i", 0.3361, 0.5271, 0.9306], ["O", "2i", 0.3466, 0.748, 0.3854], ["O", "2i", 0.4039, 0.0784, 0.7574], ["O", "2i", 0.4471, 0.419, 0.3399], ["O", "2i", 0.4616, 0.8209, 0.0978], ["O", "2i", 0.4923, 0.2367, 0.1946]], "relaxed_in": "r²SCAN", "starting_structure": "a calculated one from the Open Quantum Materials Database"}, "values": {"sites": {"Cs1": {"Vzz_1e21_V_per_m2": -14.1, "asymmetry": 0.71, "isotope": "133Cs", "quadrupole_coupling_size_MHz": 1.17, "highest_NQR_line_MHz": 0.237}, "Cs2": {"Vzz_1e21_V_per_m2": -2.98, "asymmetry": 0.49, "isotope": "133Cs", "quadrupole_coupling_size_MHz": 0.247, "highest_NQR_line_MHz": 0.052}, "In1": {"Vzz_1e21_V_per_m2": -2.87, "asymmetry": 0.56, "Vzz_axis": "at 82° to its shortest bond (to O)", "isotope": "115In", "quadrupole_coupling_size_MHz": 53.6, "highest_NQR_line_MHz": 8.7}, "In2": {"Vzz_1e21_V_per_m2": 2.47, "asymmetry": 0.53, "Vzz_axis": "at 55° to its shortest bond (to O)", "isotope": "115In", "quadrupole_coupling_size_MHz": 46.1, "highest_NQR_line_MHz": 7.51}, "H1": {"Vzz_1e21_V_per_m2": 2.99, "asymmetry": 0.12, "isotope": "2H", "quadrupole_coupling_size_MHz": 0.207, "highest_NQR_line_MHz": 0.162}, "H2": {"Vzz_1e21_V_per_m2": 3.13, "asymmetry": 0.1, "isotope": "2H", "quadrupole_coupling_size_MHz": 0.216, "highest_NQR_line_MHz": 0.167}, "H3": {"Vzz_1e21_V_per_m2": 2.76, "asymmetry": 0.16, "isotope": "2H", "quadrupole_coupling_size_MHz": 0.191, "highest_NQR_line_MHz": 0.151}, "P1": {"Vzz_1e21_V_per_m2": 2.99, "asymmetry": 0.41}, "P2": {"Vzz_1e21_V_per_m2": 3.61, "asymmetry": 0.17}, "P3": {"Vzz_1e21_V_per_m2": 2.77, "asymmetry": 0.55}, "O1": {"Vzz_1e21_V_per_m2": 9.28, "asymmetry": 0.35, "isotope": "17O", "quadrupole_coupling_size_MHz": 5.74, "highest_NQR_line_MHz": 1.68}, "O2": {"Vzz_1e21_V_per_m2": 10.0, "asymmetry": 0.35, "isotope": "17O", "quadrupole_coupling_size_MHz": 6.22, "highest_NQR_line_MHz": 1.82}, "O3": {"Vzz_1e21_V_per_m2": 12.9, "asymmetry": 0.76, "isotope": "17O", "quadrupole_coupling_size_MHz": 8.0, "highest_NQR_line_MHz": 2.2}, "O4": {"Vzz_1e21_V_per_m2": 11.8, "asymmetry": 0.92, "isotope": "17O", "quadrupole_coupling_size_MHz": 7.33, "highest_NQR_line_MHz": 1.97}, "O5": {"Vzz_1e21_V_per_m2": 10.7, "asymmetry": 0.16, "isotope": "17O", "quadrupole_coupling_size_MHz": 6.63, "highest_NQR_line_MHz": 1.98}, "O6": {"Vzz_1e21_V_per_m2": 9.11, "asymmetry": 0.5, "isotope": "17O", "quadrupole_coupling_size_MHz": 5.64, "highest_NQR_line_MHz": 1.62}, "O7": {"Vzz_1e21_V_per_m2": 10.4, "asymmetry": 0.13, "isotope": "17O", "quadrupole_coupling_size_MHz": 6.45, "highest_NQR_line_MHz": 1.93}, "O8": {"Vzz_1e21_V_per_m2": 9.8, "asymmetry": 0.49, "isotope": "17O", "quadrupole_coupling_size_MHz": 6.07, "highest_NQR_line_MHz": 1.75}, "O9": {"Vzz_1e21_V_per_m2": 11.7, "asymmetry": 0.84, "isotope": "17O", "quadrupole_coupling_size_MHz": 7.27, "highest_NQR_line_MHz": 1.97}, "O10": {"Vzz_1e21_V_per_m2": 9.05, "asymmetry": 0.6, "isotope": "17O", "quadrupole_coupling_size_MHz": 5.6, "highest_NQR_line_MHz": 1.58}, "O11": {"Vzz_1e21_V_per_m2": 10.5, "asymmetry": 0.34, "isotope": "17O", "quadrupole_coupling_size_MHz": 6.48, "highest_NQR_line_MHz": 1.9}, "O12": {"Vzz_1e21_V_per_m2": 9.46, "asymmetry": 0.54, "isotope": "17O", "quadrupole_coupling_size_MHz": 5.85, "highest_NQR_line_MHz": 1.67}}}, "ground_state": {"method": "r²SCAN", "program": "dft", "energy_above_hull_meV_per_atom": 0, "magnetic_order": "none"}, "notes_on_the_results": {"notes": ["By Löwdin's projections, In1's p orbital along the axis of Vzz holds 0.37 electrons, and the two across it 0.37 each on average; In2's p orbital along the axis of Vzz holds 0.37 electrons, and the two across it 0.38 each on average. These counts move charge from anions to cations, so they compare only between sites with like neighbours, and to about 0.03 electron. In our tests an imbalance of under 0.2 electron followed the gradient poorly.", "Where the asymmetry is near 1, Vzz's sign and axis say little."]}, "run_times": {"this_property": ["r²SCAN single point with electric field gradients (42 atoms, 80 k-points): 24 s on 16 vCPUs (AMD EPYC).", "r²SCAN single point (42 atoms, 80 k-points): 36 s on 16 vCPUs (AMD EPYC).", "Together these used 16 vCPU-minutes."]}}